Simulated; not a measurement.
{"formula": "MnS", "space_group": "F-43m", "property": "the optical frequencies, with the atoms that move in each", "method": {"name": "lattice dynamics at Γ, starting from the crystal as relaxed in rev-vdW-DF2", "program": "VASP 6.6.1", "run_in": "rev-vdW-DF2", "as_run": ["VASP calculated the vibrations at Γ from displacements in rev-vdW-DF2, for the relaxed crystal, in its magnetic order and averaged over that order's domains."], "in_general": "The harmonic frequencies at the zone centre of the primitive cell are calculated in the ground state's own method and magnetic order, for a metal or an insulator. They leave out the longitudinal shift, anharmonicity and the rest of the zone, so they can't show that a crystal is stable. Against 15 or more crystals' measurements, r²SCAN's and HSE06's highest frequency was typically 2 or 3% off, more if soft. Our DFT code gives the force constants, or VASP the forces on displaced atoms, from which our own scripts take them. The scripts impose the crystal's symmetry and the acoustic sum rule, and find the modes."}, "notes": ["VASP calculated the vibrations at Γ from displacements in rev-vdW-DF2, for the relaxed crystal, in its magnetic order and averaged over that order's domains."], "structure": {"cell": {"a": 5.432}, "sites": [["Mn", "4a", 0, 0, 0], ["S", "4c", 0.25, 0.25, 0.25]], "relaxed_in": "rev-vdW-DF2", "starting_structure": "a measured one from the Crystallography Open Database"}, "values": {"lowest_optical_vibration_at_Γ_in_cm⁻¹": 296, "highest_vibration_at_Γ_without_the_longitudinal_shift_in_cm⁻¹": 296}, "notes_on_the_results": {"notes": ["Optical vibrations at Γ in cm⁻¹: 296 (×3). Its kinetic energy is 63% S and 37% Mn. In a polar crystal these are the transverse frequencies.", "Each element's frequency in cm⁻¹, if one of its atoms moved in every primitive cell, all in step, with the other atoms held, as a root mean square over sites and directions: Mn 180 and S 235. That leaves out the forces between an atom and its own copies, the nearest 3.8 Å away, so an atom that moved alone could be far faster. The root mean square of all the frequencies at Γ, with the three acoustic ones as zero, is 209 cm⁻¹."]}, "run_times": {"this_calculation": ["VASP, rev-vdW-DF2 forces in one displaced cell for Γ phonons, 4 runs (8 atoms, 147 k-points, spin-polarised): 4.0 to 5.1 min each on 16 vCPUs, summing to 19 min."]}}